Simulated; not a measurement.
{"formula": "BaMgAl2Sn", "space_group": "Imm2", "property": "plasma frequency and Fermi velocity", "method": {"name": "r²SCAN", "program": "The DFT code and BoltzTraP2 26.3.1", "known_error": "In our tests on 28 metals, its plasma frequencies missed the measured ones by 13% in the median and were mostly too high, most of all in the magnets Fe and FeSn, at 1.7 and 2.6 times the measured."}, "notes": ["BoltzTraP2 interpolated the bands from 4911 irreducible k-points. The sums over the Fermi surface are at 300 K, without spin–orbit coupling. The plasma frequency is Drude's, unscreened. All electrons are taken to have one mean free path λ, which isn't calculated. Correlations that make electrons heavier are left out."], "values": {"plasma_frequency_eV": 2.41, "rms_fermi_velocity_1e5_m_per_s": 4.78, "resistivity_times_mean_free_path_1e-16_ohm_m2": 43.9, "lowest_plasma_frequency_eV": 1.95, "highest_plasma_frequency_eV": 2.72, "resistivity_times_mean_free_path_along_best_axis_1e-16_ohm_m2": 37.8, "resistivity_times_mean_free_path_along_worst_axis_1e-16_ohm_m2": 58.9}, "structure": {"cell": {"a": 4.738, "b": 4.778, "c": 11.722}, "sites": [["Ba", "2a", 0, 0, 0], ["Mg", "2b", 0, 0.5, 0.2535], ["Al", "2a", 0, 0, 0.3776], ["Al", "2b", 0, 0.5, 0.7579], ["Sn", "2a", 0, 0, 0.6136]], "relaxed_in": "r²SCAN", "starting_structure": "a calculated one from the Alexandria database"}, "ground_state": {"method": "r²SCAN", "program": "dft", "energy_above_hull_meV_per_atom": 69, "magnetic_order": "none"}, "notes_on_the_results": {"notes": ["The plasma frequency is 2.72 eV along b, 2.50 along a and 1.95 along c, with a root mean square of 2.41. On their own k-mesh, these sums have 0.26 states per eV and atom at the Fermi level.", "The resistivity times λ is 37.8 × 10⁻¹⁶ Ω m² along b, 40.1 along a and 58.9 along c, with a harmonic mean of 43.9."]}, "run_times": {"this_property": ["r²SCAN single point with band energies, 2 runs (5 atoms, 320 k-points): 11 s (bands at 110 k-points) and 18 s (bands at 258 k-points) on 4 vCPUs (AMD EPYC).", "r²SCAN single point with band energies, 8 runs (5 atoms, 320 k-points): from 11 s (bands at 320 k-points) to 22 s (bands at 2,455 k-points) on 16 vCPUs (AMD EPYC), summing to 2.0 min.", "BoltzTraP2, band interpolation and Boltzmann transport, 4 runs (5 atoms, 4 bands): from 5 s (110 irreducible k-points) to 22 s (1,734 irreducible k-points) on 4 vCPUs (AMD EPYC), summing to 39 s.", "BoltzTraP2, band interpolation and Boltzmann transport (5 atoms, 4 bands, 4,911 irreducible k-points): 75 s on 32 vCPUs (Intel Xeon).", "Together these used 77 vCPU-minutes."]}}